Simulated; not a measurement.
{"title": "Selective deposition: binding and first reactions of Mo(CO)₆ [hexacarbonylmolybdenum] on Si(100)-(2×1), with one H on each dimer atom", "notation": "A star marks what is bound to the surface. CO is carbonyl.", "series": [{"series": "Selective deposition: Mo(CO)₆ [hexacarbonylmolybdenum] on each surface", "what_changes": "the surface"}, {"series": "Selective deposition: each precursor on Si(100)-(2×1), with one H on each dimer atom", "what_changes": "the precursor"}], "method": {"slab": "The slab was cut from the bulk crystal, with 7 atomic layers and an H-capped back. The lowest 2 layers and their H are held. For this record DFT relaxed all but the 32 held atoms of the slab's 80 (Si₅₆H₂₄), in a periodic cell of 10.87 by 10.87 Å at 90° (1.18 nm²) that is 32.5 Å high.", "dft": "Plane-wave PAW DFT, with a cutoff of 540 eV (around which the plane waves fade out), a 2×2 mesh of k-points shifted from Γ by 0.5 and 0.5 of a step, Gaussian smearing of 0.01 eV and a dipole correction. Each gas is one molecule in a box, at the same cutoff. Structures were converged on r²SCAN+rVV10's own forces, to 0.03 eV/Å unless a doubt says otherwise, by our optimiser, in which a learned potential only chooses the next point. Each energy is then a single point with a search for lower electronic states, magnetic ones included. The values in HSE06-D3(BJ), optB88-vdW, rev-vdW-DF2 and ωB97M-V are such single points on r²SCAN+rVV10's structures, and not those methods' own minima or saddles.", "search_for_poses": "Poses of the whole molecule were proposed by the learned potential PET-MAD-S 1.6.0 and another learned potential, from 240 starts and by brief heating. DFT relaxed 6 of the lowest. The bound state is the lowest that stayed whole, of those and of the reactions' own starts, and a lower one may exist.", "search_for_reactions": "The sorts of reaction were chosen by rule, from the molecule's groups and the face's sites. Each was searched with the potential PET-MAD (PET-MAD-S 1.6, learned from r²SCAN without spin), with D3(BJ) added, from many docked starts at a few sites of each kind and from the lowest poses, by climbing from half-made bonds and by driving them. A second search with a learned potential proposed further paths. DFT followed the likeliest paths of the likeliest sorts, going by their tops and by how firmly their products are held. A product is its own path's, and a lower one may lie at another site. A saddle has a negative curvature in DFT, and was followed down on both sides. No barrier was searched for between the gas, the bound state and a path's own start. A lower path, or another reaction altogether, may exist.", "warnings": "The optimiser's points go through the program's interface for dynamics, which can warn of a trajectory's energy whenever the search jumps to an unrelated structure. A real change of electronic state at a given structure shows against its single point, and is then listed as a doubt.", "states": "All of these are r²SCAN+rVV10's, unless a key names another method. An atom's number is its place in the cell, and a bonded neighbour is any atom within about 1.3 times the sum of the covalent radii, which at a saddle can be a mere contact. Energies count from the surface before the step, with any arriving gas far away. An imaginary wavenumber is from DFT's curvature along a direction that the optimiser's model gave, so its size is a lower limit. Bader's charges are left out where their basins were doubtful, and on a slab with covalent bonds between like atoms, where their signs can mislead. Löwdin's are on another scale, and are too positive by the electrons that their orbitals miss, as their mean shows. A slab's gap and edges are those of the whole thin slab at its k-points, surface states and underside included, so they aren't the material's own. Those points omit Γ, so they can overstate even the slab's gap, and serve only to compare states. Where a molecule has no bound empty level, its LUMO is a state of its box. The dipole is the whole cell's, and is positive where its positive end is on top. Lists of vibrations hold the other atoms still, and so can give a smaller imaginary one. Positions are those of the molecule and the atoms that hold it, with the vacuum along +z."}, "known_errors": ["This method's transition states missed our check against measurements: r²SCAN+rVV10 put 18 of 19, mostly of small molecules on silicon and metals, lower against the gas than experiments do, and was off by 0.38 eV on average (76% of their mean size, or 3.7 decades in a rate at 250 °C), and rev-vdW-DF2 by 0.30 eV (59%). A second check judged r²SCAN+rVV10's mean errors by pass marks that we fixed beforehand. Its measurements are mostly of small molecules, and its desorptions mostly of weakly bound ones, near 200 K. The 55 free-energy barriers to desorption from metals were 22% off, mostly too high, which passes, but is no better than guessing one value for all (rev-vdW-DF2 was 30% off, mostly too low, and misses). Without Au and Ag r²SCAN+rVV10's error is 32%, which would miss. The 31 on bare oxides and graphite were 18% off, which passes (rev-vdW-DF2 was 29% off, and misses). The 20 prefactors of desorption were 1.5 decades off, mostly too high, which only just passes, but is no better than guessing one value for all. The 16 free-energy barriers to a first reaction on metals were 26% off, mostly too low, which misses (rev-vdW-DF2 was 26% off, mostly too low, and misses). The 14 free-energy barriers to a layer's decomposition on metals were 51% off, mostly too high, which misses, and is no better than guessing one value for all (rev-vdW-DF2 was 50% off, and misses). The worst was four times too high, in a perfect layer that left its fragments no free site, and 3 more layers gave no value. The 10 chances that a precursor reacts at a collision were 4.2 decades off, too high in 8, which misses, and is no better than guessing one value for all (rev-vdW-DF2 was 4.0 decades off, too high in 8, and misses). About half of those references are our estimates from the dose that saturates a face, whereas the calculation is for its best site. The 12 chances that H₂ or CH₄ reacts at a collision with a metal were 1.6 decades off, too high in 12, which passes (rev-vdW-DF2 was 1.0 decades off, too high in 10, and passes). The 43 full layers' densities were 27% off, which misses. On metals the outcome was right for 42 of 43 molecules that react on heating, and 18 of 27 that leave whole, which misses. Another 5 of its slowest cases hadn't ended. No rate was checked for a precursor of Mo, Ru or Hf, on a native oxide, or for any precursor on a layer.", "In r²SCAN+rVV10, 39 bound states moved by 0.02 eV on average (1% of the binding), and by 0.2 eV at most. The tops of 34 fastest reactions moved by 0.11 eV (11% of the barrier): four were lower by 0.1 to 0.5 eV, and three were higher, the worst by 0.8 and 1.2 eV. Once a slower reaction's top fell by 0.5 eV, which made it the fastest. Both searches share their potentials and their rules for sites, so they can miss the same path.", "Outside the rates, energies are electronic ones, extrapolated to no smearing, with no zero-point, thermal or entropy terms and no spin–orbit coupling. They hold for this slab and coverage, and the slab's size wasn't varied for this case.", "The face is one ideal slab, without steps, defects or impurities other than any that its description names, and it carries one such molecule in each cell.", "These are calculated steps on ideal slabs, and no forecast of whether or where a film grows, even where the methods agree. A rule that we built on such steps called 22 of 50 published cases of selective deposition rightly (44%), where always saying “no selectivity” gets 25.", "Our H-terminated Si(100) is taken to keep all its H, but a dimer's loss of H₂ costs only 2.2 eV on average in r²SCAN+rVV10. So a hot face has some bare dimers, whose reactions are left out, and can outweigh those that are given."], "doubts": ["This is the flat monohydride, whereas a wafer that was last cleaned in HF is rougher and richer in H."], "binding": {"value": {"quantity": "adsorption energy, which is negative where it binds. With its sign turned it's the barrier to desorption, if none lies in the way of adsorption", "eV": {"r²SCAN+rVV10": -0.41, "HSE06-D3(BJ)": -0.55, "optB88-vdW": -0.54, "rev-vdW-DF2": -0.36, "ωB97M-V": -0.51}, "agreement": "The slab's 5 methods with dispersion agree on the sign, and span 0.19 eV, or 46% of r²SCAN+rVV10's value."}, "relaxed_poses_above_the_lowest_in_r²SCAN+rVV10_eV": "0.00, 0.00, 0.01, 0.01, 0.03, 0.03. These are the relaxations' own energies, before any search for a lower magnetic state.", "held_by": "no bond or hydrogen bond, going by distances", "shortest_distances_Å": {"its C to the face's H": 2.84}, "states": {"the surface alone": {"bonded_neighbours_Å": {"H74": "Si50 1.49", "H75": "Si51 1.49"}, "loewdin_charges_e": {"H74": -0.04, "H75": -0.04, "mean of all atoms": 0.04}, "gap_eV": {"r²SCAN+rVV10": 1.69, "HSE06-D3(BJ)": 2.12}, "band_edges_from_the_vacuum_eV": {"r²SCAN+rVV10": {"highest_filled": -5.24, "lowest_empty": -3.56}, "HSE06-D3(BJ)": {"highest_filled": -5.49, "lowest_empty": -3.37}}, "dipole_e_Å": 0.04}, "the free molecule": {"bonded_neighbours_Å": {"Mo81": "C90 2.05, C82 2.05, C88 2.05, C86 2.05, C84 2.05, C92 2.05", "C82": "O83 1.14, Mo81 2.05", "C92": "O93 1.14, Mo81 2.05"}, "loewdin_charges_e": {"Mo81": 0.33, "C82": 0.24, "C92": 0.24, "mean of all atoms": 0.07}, "homo_lumo_gap_eV": {"r²SCAN+rVV10": 3.91, "HSE06-D3(BJ)": 4.64}}, "the bound molecule": {"bonded_neighbours_Å": {"H74": "Si50 1.49", "H75": "Si51 1.49", "Mo81": "C86 2.05, C84 2.05, C82 2.06, C90 2.06, C92 2.06, C88 2.06", "C82": "O83 1.14, Mo81 2.06", "C92": "O93 1.14, Mo81 2.06"}, "loewdin_charges_e": {"H74": -0.07, "H75": -0.07, "Mo81": 0.34, "C82": 0.24, "C92": 0.23, "mean of all atoms": 0.04}, "gap_eV": {"r²SCAN+rVV10": 1.68, "HSE06-D3(BJ)": 2.11}, "dipole_e_Å": 0.05}}, "vibrations": {"method": "r²SCAN+rVV10, harmonic, with imaginary wavenumbers written as negative", "moving_atoms": "C6MoO6", "zero_point_energy_less_the_reactants_eV": 0.01, "wavenumbers_per_cm": [2160, 2065, 2062, 2046, 2034, 2022, 619, 617, 617, 528, 527, 526, 484, 484, 484, 424, 408, 405, 391, 388, 386, 344, 341, 341, 110, 103, 90, 79, 78, 76, 66, 60, 58, 50, 33, 27, 20, 14, 5]}, "positions_Å": "Si50 5.95 7.64 14.93; Si51 2.20 11.39 14.93; H74 5.59 8.00 16.33; H75 2.57 11.02 16.33; Mo81 4.07 9.51 19.16; C82 5.53 8.06 19.17; O83 6.35 7.26 19.18; C84 3.08 8.51 17.67; O85 2.55 7.99 16.80; C86 5.07 10.51 17.68; O87 5.61 11.05 16.83; C88 3.04 8.47 20.60; O89 2.46 7.88 21.39; C90 5.12 10.54 20.59; O91 5.71 11.12 21.38; C92 2.62 10.97 19.17; O93 1.82 11.78 19.18"}, "reactions": [{"sort": "loss of its CO to the gas", "equation": "Mo(CO)₆ → Mo(CO)₅* + CO", "reacting_bonds": {"where_the_path's_search_began": "at a SiH bonded to three Si", "bonds_to_break": ["Mo81–C84"], "pairs_that_the_search_drew_together": ["Mo81–H79", "Mo81–Si55"], "bonds_free_to_break_or_stay": ["Si55–H79"]}, "outcome": "One saddle was found on the path.", "values": [{"quantity": "barrier, from the bound molecule to the highest saddle", "eV": {"r²SCAN+rVV10": 1.44, "HSE06-D3(BJ)": 1.39, "optB88-vdW": 1.37, "rev-vdW-DF2": 1.41, "ωB97M-V": 1.39}, "agreement": "The slab's 5 methods with dispersion span 0.07 eV, or 5% of r²SCAN+rVV10's value."}, {"quantity": "energy of the highest saddle, from the reactants apart", "eV": {"r²SCAN+rVV10": 1.03, "HSE06-D3(BJ)": 0.84, "optB88-vdW": 0.84, "rev-vdW-DF2": 1.05, "ωB97M-V": 0.88}, "agreement": "The slab's 5 methods with dispersion agree on the sign, and span 0.21 eV, or 20% of r²SCAN+rVV10's value."}, {"quantity": "reaction energy with all the products on the surface, from the reactants apart", "eV": {"r²SCAN+rVV10": 0.36, "HSE06-D3(BJ)": 0.1, "optB88-vdW": 0.18, "rev-vdW-DF2": 0.38, "ωB97M-V": 0.03}, "agreement": "The slab's 5 methods with dispersion agree on the sign, and span 0.35 eV, or 97% of r²SCAN+rVV10's value."}, {"quantity": "reaction energy with the by-product in the gas, from the reactants apart", "eV": {"r²SCAN+rVV10": 0.56, "HSE06-D3(BJ)": 0.34, "optB88-vdW": 0.43, "rev-vdW-DF2": 0.57, "ωB97M-V": 0.27}, "agreement": "The slab's 5 methods with dispersion agree on the sign, and span 0.30 eV, or 54% of r²SCAN+rVV10's value."}, {"quantity": "desorption energy of the by-product, which includes the surface's relaxation afterwards, with no barrier searched for", "eV": {"r²SCAN+rVV10": 0.2, "HSE06-D3(BJ)": 0.24, "optB88-vdW": 0.25, "rev-vdW-DF2": 0.19, "ωB97M-V": 0.24}, "agreement": "The slab's 5 methods with dispersion agree on the sign, and span 0.06 eV, or 30% of r²SCAN+rVV10's value."}], "states": [{"state": "the path's start", "is": "a minimum", "energy_eV": -0.33, "lengths_Å": {"Mo81–C84": 2.06, "Mo81–H79": 3.9, "Mo81–Si55": 5.33, "Si55–H79": 1.49}, "bonded_neighbours_Å": {"Si55": "H79 1.49, Si42 2.35, Si47 2.35, Si54 2.40", "H79": "Si55 1.49", "Mo81": "C88 2.05, C92 2.05, C90 2.05, C84 2.06, C86 2.06, C82 2.06", "C84": "O85 1.14, Mo81 2.06"}, "loewdin_charges_e": {"Si55": 0.15, "H79": -0.07, "Mo81": 0.34, "C84": 0.23, "mean of all atoms": 0.04}, "gap_eV": {"r²SCAN+rVV10": 1.68, "HSE06-D3(BJ)": 2.11}, "dipole_e_Å": 0.05}, {"state": "the saddle", "is": "a saddle", "energy_eV": 1.03, "lengths_Å": {"Mo81–C84": 3.03, "Mo81–H79": 2.29, "Mo81–Si55": 3.78, "Si55–H79": 1.51}, "imaginary_wavenumber_per_cm": 97, "bonded_neighbours_Å": {"Si55": "H79 1.51, Si42 2.35, Si47 2.35, Si54 2.40", "H79": "Si55 1.51", "Mo81": "C90 1.94, C88 2.03, C82 2.05, C92 2.05, C86 2.05", "C84": "O85 1.13"}, "loewdin_charges_e": {"Si55": 0.18, "H79": -0.12, "Mo81": 0.37, "C84": 0.21, "mean of all atoms": 0.04}, "gap_eV": {"r²SCAN+rVV10": 1.64, "HSE06-D3(BJ)": 2.08}, "dipole_e_Å": -0.37}, {"state": "the path's end", "is": "a minimum", "energy_eV": 0.36, "lengths_Å": {"Mo81–C84": 6.11, "Mo81–H79": 1.84, "Mo81–Si55": 2.9, "Si55–H79": 1.6}, "bonded_neighbours_Å": {"Si55": "H79 1.60, Si47 2.36, Si42 2.36, Si54 2.43, Mo81 2.90", "H79": "Si55 1.60, Mo81 1.84", "Mo81": "H79 1.84, C90 2.00, C92 2.04, C86 2.04, C88 2.05, C82 2.05, Si55 2.90", "C84": "O85 1.13"}, "loewdin_charges_e": {"Si55": 0.12, "H79": -0.07, "Mo81": 0.31, "C84": 0.24, "mean of all atoms": 0.04}, "gap_eV": {"r²SCAN+rVV10": 1.66, "HSE06-D3(BJ)": 2.09}, "dipole_e_Å": -0.23}, {"state": "the surface after the step", "is": "a minimum", "lengths_Å": {"Mo81–H79": 1.84, "Mo81–Si55": 2.9, "Si55–H79": 1.6}, "bonded_neighbours_Å": {"Si55": "H79 1.60, Si47 2.36, Si42 2.36, Si54 2.43, Mo81 2.90", "H79": "Si55 1.60, Mo81 1.84", "Mo81": "H79 1.84, C90 2.00, C92 2.04, C86 2.04, C88 2.05, C82 2.05, Si55 2.90"}, "loewdin_charges_e": {"Si55": 0.12, "H79": -0.07, "Mo81": 0.31, "mean of all atoms": 0.04}, "gap_eV": {"r²SCAN+rVV10": 1.66, "HSE06-D3(BJ)": 2.09}, "band_edges_from_the_vacuum_eV": {"r²SCAN+rVV10": {"highest_filled": -5.66, "lowest_empty": -4.0}, "HSE06-D3(BJ)": {"highest_filled": -5.91, "lowest_empty": -3.81}}, "dipole_e_Å": -0.24}, {"state": "the leaving gas", "is": "a molecule of CO", "bonded_neighbours_Å": {"C84": "O85 1.13"}, "loewdin_charges_e": {"C84": 0.27, "mean of all atoms": 0.09}, "homo_lumo_gap_eV": {"r²SCAN+rVV10": 7.82, "HSE06-D3(BJ)": 9.19}}], "vibrations_at_its_top": {"method": "r²SCAN+rVV10, harmonic, with imaginary wavenumbers written as negative", "moving_atoms": "C6MoO6", "zero_point_energy_less_the_reactants_eV": -0.04, "wavenumbers_per_cm": [2150, 2119, 2050, 2011, 2000, 1997, 636, 608, 598, 563, 543, 541, 493, 481, 422, 410, 399, 388, 385, 360, 337, 208, 134, 112, 100, 90, 86, 83, 76, 71, 64, 59, 43, 39, 26, 26, 20, 11, -95]}, "positions_Å": {"the saddle": "Si42 6.86 9.43 13.71; Si47 9.60 12.16 13.73; Si54 10.38 8.64 14.93; Si55 8.68 10.33 14.89; H79 8.27 10.70 16.30; Mo81 8.09 11.29 18.50; C82 6.05 11.21 18.31; O83 4.92 11.17 18.20; C84 8.22 8.34 17.84; O85 8.31 7.40 18.47; C86 8.00 9.98 20.09; O87 7.93 9.39 21.06; C88 8.17 12.89 17.26; O89 8.21 13.86 16.65; C90 7.96 12.62 19.91; O91 7.88 13.43 20.72; C92 10.14 11.28 18.62; O93 11.28 11.27 18.67", "the surface after the step": "Si42 6.87 9.43 13.71; Si47 9.60 12.15 13.72; Si54 10.36 8.66 14.96; Si55 8.64 10.38 14.95; H79 7.77 11.20 16.00; Mo81 8.17 10.87 17.77; C82 6.11 10.83 17.78; O83 4.97 10.80 17.82; C86 8.18 8.83 17.89; O87 8.20 7.69 18.04; C88 8.21 12.92 17.74; O89 8.25 14.06 17.75; C90 8.11 10.95 19.76; O91 8.06 11.01 20.91; C92 10.21 10.84 17.88; O93 11.34 10.81 18.02"}}], "rates": {"about": "Rates are by transition-state theory, from each named method's energies on r²SCAN+rVV10's structures, with a value for each temperature. The spread is the range of the methods' logarithms. rev-vdW-DF2 and optB88-vdW are close kin, so their agreement shows little. Gases are ideal, with their translation, rigid rotation, symmetry number and spin. Calculated vibrations are r²SCAN+rVV10's harmonic ones, of the whole molecule and of the surface's light atoms that it engages. A small imaginary one counts as real, and any under 50 cm⁻¹ is raised to that. Every site is taken to cover 0.2 nm², to match the calculated one, to ignore its neighbours and to trap each molecule that strikes it while it's empty. Desorption follows from that by detailed balance. “At once” marks a constant over kT/h, about 10¹³ s⁻¹, where this theory fails and no spread is given. A reaction's rate is how fast an unreacted site is converted for good, if that were its only reaction. A product can fall back until its by-product leaves, or until a further step uses it up, which is assumed to take a second. Only the time that a site spends unreacted is counted, so a rate can exceed that step's. The rate includes the wait for a molecule, so it can't exceed the collisions, and methods that all reach that limit may still differ on the barrier. Tunnelling, other conformers and a weakly bound molecule's free gliding are left out, so the spread isn't the whole error. These are single steps on an ideal face, and not rates of growth.", "celsius": [150, 250, 350, 450], "gas_pressure_Pa": 10, "log10_collisions_with_a_site_per_second": [4.2, 4.2, 4.1, 4.1], "the_whole_molecule": {"vibrations": "calculated", "entropy_of_adsorption_J_per_mol_K_at_250_C_and_1_bar": -167, "desorption": {"log10_rate_constant_per_second": {"r²SCAN+rVV10": ["at once", "at once", "at once", "at once"], "rev-vdW-DF2": ["at once", "at once", "at once", "at once"], "optB88-vdW": [11.6, 12.5, "at once", "at once"], "HSE06-D3(BJ)": [11.4, 12.4, 13.1, "at once"], "ωB97M-V": [11.9, 12.8, "at once", "at once"]}}, "log10_share_of_sites_taken_if_it_did_not_react": {"r²SCAN+rVV10": [-8.9, -9.6, -10.1, -10.4], "rev-vdW-DF2": [-9.4, -10.1, -10.5, -10.8], "optB88-vdW": [-7.4, -8.4, -9.1, -9.6], "HSE06-D3(BJ)": [-7.2, -8.3, -9.0, -9.5], "ωB97M-V": [-7.7, -8.7, -9.3, -9.7], "spread": [2.2, 1.8, 1.5, 1.3]}}, "reactions": [{"equation": "Mo(CO)₆ → Mo(CO)₅* + CO", "vibrations": "calculated", "over_its_transition_state_from_the_bound_molecule": {"log10_prefactor_per_second_at_250_C": 13.6, "arrhenius_activation_energy_eV_at_250_C": {"r²SCAN+rVV10": 1.42, "rev-vdW-DF2": 1.4, "optB88-vdW": 1.36, "HSE06-D3(BJ)": 1.37, "ωB97M-V": 1.37}, "log10_rate_constant_per_second": {"r²SCAN+rVV10": [-3.3, -0.1, 2.1, 3.7], "rev-vdW-DF2": [-3.0, 0.1, 2.3, 3.9], "optB88-vdW": [-2.6, 0.5, 2.6, 4.1], "HSE06-D3(BJ)": [-2.7, 0.4, 2.5, 4.0], "ωB97M-V": [-2.8, 0.4, 2.5, 4.0], "spread": [0.7, 0.6, 0.5, 0.4]}}, "log10_reverse_rate_constant_per_second": {"r²SCAN+rVV10": [3.6, 5.1, 6.1, 6.9], "rev-vdW-DF2": [3.6, 5.1, 6.2, 6.9], "optB88-vdW": [3.7, 5.2, 6.2, 7.0], "HSE06-D3(BJ)": [2.8, 4.4, 5.6, 6.4], "ωB97M-V": [1.4, 3.3, 4.6, 5.6], "spread": [2.3, 1.9, 1.6, 1.4]}, "desorption_of_its_by_product": {"log10_prefactor_per_second_at_250_C": 14.0, "arrhenius_activation_energy_eV_at_250_C": {"r²SCAN+rVV10": 0.11, "optB88-vdW": 0.16, "HSE06-D3(BJ)": 0.15, "ωB97M-V": 0.15}, "log10_rate_constant_per_second": {"r²SCAN+rVV10": [12.6, 12.9, 13.1, 13.2], "rev-vdW-DF2": [12.8, "at once", "at once", "at once"], "optB88-vdW": [12.0, 12.4, 12.7, 12.8], "HSE06-D3(BJ)": [12.2, 12.6, 12.8, 12.9], "ωB97M-V": [12.2, 12.5, 12.7, 12.9], "spread": [0.8, null, null, null]}}, "log10_chance_that_a_colliding_molecule_reacts_before_it_leaves": {"r²SCAN+rVV10": [-16.4, -13.9, -12.1, -10.8], "rev-vdW-DF2": [-16.7, -14.1, -12.3, -11.0], "optB88-vdW": [-14.1, -12.0, -10.6, -9.5], "HSE06-D3(BJ)": [-14.2, -12.1, -10.6, -9.5], "ωB97M-V": [-14.6, -12.4, -10.9, -9.8], "spread": [2.6, 2.1, 1.7, 1.5]}, "log10_rate_per_site_per_second": {"r²SCAN+rVV10": [-12.2, -9.7, -8.0, -6.7], "rev-vdW-DF2": [-12.5, -9.9, -8.2, -6.9], "optB88-vdW": [-9.9, -7.9, -6.5, -5.4], "HSE06-D3(BJ)": [-10.0, -7.9, -6.5, -5.4], "ωB97M-V": [-10.4, -8.3, -6.8, -5.7], "spread": [2.6, 2.0, 1.7, 1.5]}}]}, "run_times": ["placing of the adsorbate's starts, by geometry alone: 2 s on 4 vCPUs (AMD EPYC).", "relaxations with a learned potential, and not DFT, 2 runs (93 atoms): 5 to 43 s each on one shared H100.", "anneals by molecular dynamics, and relaxations with a learned potential, and not DFT, 2 runs (91 to 93 atoms): 34 to 60 s each on one shared H100.", "search for poses with the learned potential PET-MAD-S 1.6.0 and D3 (93 atoms): 1,234 s on 16 vCPUs (AMD EPYC).", "r²SCAN+rVV10 relaxation, with the learned potential PET-MAD choosing the steps, 10 runs (80 to 93 atoms): 31 to 151 s each on 16 vCPUs (AMD EPYC).", "r²SCAN+rVV10 single point, with a search for lower electronic states, 8 runs (80 to 93 atoms): 53 to 297 s each on 16 vCPUs (AMD EPYC, Intel Xeon).", "r²SCAN+rVV10 relaxation of a molecule in the DFT code, with the learned potential PET-MAD choosing the steps, 2 runs (2 to 13 atoms): 33 to 85 s each on 8 vCPUs (AMD EPYC, Intel Xeon).", "r²SCAN+rVV10 single point of a molecule in the DFT code, with a search for lower electronic states, 2 runs (2 to 13 atoms): 46 to 47 s each on 8 vCPUs (AMD EPYC, Intel Xeon).", "search for the step's paths with the learned potential PET-MAD and D3(BJ) (93 atoms): 1,747 s on 16 vCPUs (AMD EPYC).", "first guesses at the step's saddles with the learned potential PET-MAD and D3(BJ) (93 atoms): 274 s on 16 vCPUs (AMD EPYC).", "searches for saddles and their ends with a learned potential, and not DFT, 3 runs (93 atoms): 27 to 131 s each on one shared H100.", "turning groups about their bonds, with no energies: 2 s on 4 vCPUs (Intel Xeon).", "checks of the proposed structures with the learned potential PET-MAD and D3(BJ) (93 atoms): 121 s on 8 vCPUs (Intel Xeon).", "r²SCAN+rVV10 search for saddles and their ends in the DFT code, with the learned potential PET-MAD choosing the steps (93 atoms): 1,965 s on 16 vCPUs (AMD EPYC).", "rev-vdW-DF2 single point of a molecule in the DFT code, with a search for lower electronic states, 2 runs (2 to 13 atoms): 17 to 25 s each on 8 vCPUs (AMD EPYC, Intel Xeon).", "optB88-vdW single point of a molecule in the DFT code, with a search for lower electronic states, 2 runs (2 to 13 atoms): 18 to 25 s each on 8 vCPUs (AMD EPYC, Intel Xeon).", "HSE06-D3(BJ) single point of a molecule in the DFT code, with a search for lower electronic states (13 atoms): 9 s on one H200.", "ωB97M-V single point of a molecule in the DFT code, with a search for lower electronic states (13 atoms): 17 s on one H200.", "HSE06-D3(BJ) single point of a molecule in the DFT code, with a search for lower electronic states (2 atoms): 15 s on 8 vCPUs (Intel Xeon).", "ωB97M-V single point of a molecule in the DFT code, with a search for lower electronic states (2 atoms): 36 s on 8 vCPUs (Intel Xeon).", "rev-vdW-DF2 single point, with a search for lower electronic states, 2 runs (80 to 93 atoms): 52 to 178 s each on 16 vCPUs (AMD EPYC, Intel Xeon).", "optB88-vdW single point, with a search for lower electronic states, 2 runs (80 to 93 atoms): 40 to 50 s each on 16 vCPUs (AMD EPYC).", "HSE06-D3(BJ) single point, with a search for lower electronic states, 2 runs (80 to 93 atoms): 13 to 22 s each on one H200.", "ωB97M-V single point, with a search for lower electronic states, 2 runs (80 to 93 atoms): 46 to 77 s each on one H200.", "rev-vdW-DF2 single points on 4 structures in the DFT code, with a search for lower electronic states (93 atoms): 246 s on 16 vCPUs (AMD EPYC).", "optB88-vdW single points on 4 structures in the DFT code, with a search for lower electronic states (93 atoms): 661 s on 16 vCPUs (AMD EPYC).", "HSE06-D3(BJ) single points on 4 structures in the DFT code, with a search for lower electronic states (93 atoms): 67 s on one H100.", "ωB97M-V single points on 4 structures in the DFT code, with a search for lower electronic states (93 atoms): 264 s on one H100.", "r²SCAN+rVV10 force constants by finite differences in the DFT code, 6 runs (80 to 93 atoms): 125 to 3,293 s each on 16 vCPUs (AMD EPYC, Intel Xeon).", "r²SCAN+rVV10 force constants by finite differences in the DFT code, 2 runs (2 to 13 atoms): 28 to 432 s each on 8 vCPUs (AMD EPYC)."]}